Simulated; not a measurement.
{"formula": "MnF2", "space_group": "P4_2/mnm", "property": "the elastic constants, and the bulk, shear and Young's moduli, in HSE06+D3", "method": {"name": "small strains in HSE06, starting from the crystal as relaxed in HSE06+D3", "program": "dft", "run_in": "HSE06+D3", "as_run": ["The DFT code strained the relaxed crystal in HSE06+D3. Its stresses aren't corrected for its coarse k-mesh, since r²SCAN may not hold this insulator's state."], "in_general": "The crystal is relaxed in HSE06, with D3 dispersion if its ground state is in HSE06+D3 or has layers, chains or molecules, and strained slightly along each independent direction, in its magnetic order. Each cell's atoms are relaxed on a coarse k-mesh, and r²SCAN's change of stress on a fine one corrects for that, except in magnetic, correlated or nearly gapless insulators. The moduli are Hill's means at 0 K. The DFT code relaxes the crystal and each strained cell's atoms, and gives the stresses. Our own scripts combine them and fit the constants."}, "notes": ["The DFT code strained the relaxed crystal in HSE06+D3. Its stresses aren't corrected for its coarse k-mesh, since r²SCAN may not hold this insulator's state."], "caution": "Some of these results are doubtful; see the notes after them.", "values": {"bulk_modulus_in_HSE06+D3_in_GPa": 96, "shear_modulus_in_HSE06+D3_in_GPa": 30, "Young's_modulus_in_HSE06+D3_in_GPa": 82}, "structure": {"cell": {"a": 4.856, "c": 3.296}, "sites": [["Mn", "2a", 0, 0, 0], ["F", "4f", 0.3042, 0.3042, 0]], "relaxed_in": "HSE06+D3", "starting_structure": "a measured one from the Crystallography Open Database"}, "notes_on_the_results": {"notes": ["Elastic constants in GPa (atoms relaxed under strains of about 1%, x along a and y in the plane of a and b): C₁₁ = 109, C₁₂ = 89.7, C₁₃ = 77.5, C₃₃ = 172, C₄₄ = 29.8, C₆₆ = 75.6.", "A polycrystal, by Hill's mean: bulk modulus 96.5 GPa, shear modulus 30.2 GPa, Young's modulus 82.1 GPa, Poisson's ratio 0.36. The crystal is so anisotropic that the mean is only a rough guide, since Reuss's and Voigt's bounds put the shear modulus between 23.7 and 36.7 GPa."], "on_the_method": {"caveats": ["D3's coefficients change steeply with this crystal's size, which may have given it a false cell, energy, modulus or magnetic order."]}}, "run_times": {"this_calculation": ["HSE06+D3 relaxation in a fixed cell for the elastic constants, 5 runs (6 atoms, 64 k-points, spin-polarised): from 40 s (3 steps) to 5.2 min (5 steps) on 16 vCPUs (Intel Xeon), summing to 9.5 min."]}}